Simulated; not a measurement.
{"formula": "VMnIrGa", "space_group": "I-4m2", "property": "orbital make-up of the electronic states", "method": {"name": "r²SCAN, with Löwdin's projections of the states", "program": "our DFT code", "known_error": "In our tests on 61 crystals, our DFT code and VASP agreed within 0.05 eV on a centre and 1 point on a share nine times in ten, but another choice of orbitals often changes a share by 10 to 60% of itself, and typically moves a centre by 0.1 eV, or by 0.3 for an early metal's d and 0.7 for a metal's p."}, "notes": ["Our DFT code projects the states on free atoms' orbitals, made orthogonal by Löwdin's method, and our own script averages over energy, so counts and shares are approximate.", "A shell's centre is the mean energy of the middle 80% of its filled states, over all its element's atoms, and its marks are the means around their 10% and 90% points. Its count includes its share of the bonds, so a formally empty shell has one too.", "Energies are from the Fermi level, and states are counted down to −12 eV, or −17 for V 3d, Ga 4s and Ga 4p. A shell may have gaps between its marks, so its centre is a mean and needn't be a level. Weight in a distant band can pull a mark far out, and the centre too.", "Densities of states are of both spins, and are converged to about 5%, except beside narrow peaks and in dips. Those at the Fermi level are averaged over about 0.1 eV, so beside a steep edge they take in its tail.", "The rest of the states lies in shells that aren't named, such as most elements' outer s, or in no orbital, as between the atoms. Most metals' empty p shells aren't projected on, so their neighbours' counts and shares take in part of that weight.", "These states are calculated without spin–orbit coupling, which would split Ir 5d.", "The remaining notes are on the crystal's structure and ground state.", "r²SCAN can give a metal moments that are too large, or that the real one lacks, and can choose the wrong order."], "values": {"filled_shells": {"V 3d": {"electrons_per_atom": 3.9, "centre_eV": -2.12, "lower_mark_eV": -4.8, "upper_mark_eV": -0.4}, "Mn 3d": {"electrons_per_atom": 5.7, "centre_eV": -2.78, "lower_mark_eV": -4.7, "upper_mark_eV": -0.9}, "Ir 5d": {"electrons_per_atom": 8.0, "centre_eV": -3.46, "lower_mark_eV": -5.3, "upper_mark_eV": -1.4}, "Ga 4s": {"electrons_per_atom": 1.2, "centre_eV": -7.78, "lower_mark_eV": -9.5, "upper_mark_eV": -2.8}, "Ga 4p": {"electrons_per_atom": 2.7, "centre_eV": -3.9, "lower_mark_eV": -6.6, "upper_mark_eV": -0.9}}, "states_at_the_fermi_level_per_eV_per_atom": 0.55, "mean_states_per_eV_per_atom_in_ranges_from_the_fermi_level": {"−1.5 to 0 eV": 0.65, "−0.3 to 0 eV": 0.64, "0 to 0.3 eV": 0.51, "0 to 1.5 eV": 0.75}, "shares_at_the_fermi_level_percent": {"V 3d": 41, "Ir 5d": 23, "Mn 3d": 21, "Ga 4p": 8, "Ga 4s": 1, "the rest": 7}, "states_at_the_fermi_level_per_eV_per_atom_of_its_element": {"V 3d": 0.9, "Mn 3d": 0.47, "Ir 5d": 0.51, "Ga 4s": 0.013, "Ga 4p": 0.17}}, "structure": {"cell": {"a": 3.843, "c": 7.437}, "sites": [["V", "2a", 0, 0, 0], ["Mn", "2c", 0, 0.5, 0.25], ["Ir", "2d", 0, 0.5, 0.75], ["Ga", "2b", 0, 0, 0.5]], "relaxed_in": "r²SCAN", "starting_structure": "a calculated one from the Open Quantum Materials Database"}, "ground_state": {"method": "r²SCAN", "program": "our DFT code", "energy_above_hull_meV_per_atom": 40, "magnetic_order": "ferrimagnetic"}, "notes_on_the_results": {"notes": ["Within 1.5 eV of the Fermi level the density of states, per eV and atom and averaged over about 0.1 eV, is highest (1.07) at +1.10 eV. Within 1.5 eV of the Fermi level it is lowest (0.43) at −1.15 eV.", "The remaining notes are on the crystal's structure and ground state.", "The crystal's relaxation began in space group F-43m with 4 atoms in the primitive cell, and didn't keep that symmetry."]}, "run_times": {"this_property": ["Our DFT code, r²SCAN single point with density of states (8 atoms, 405 k-points, 2,601-point k-mesh for the density of states, spin-polarised): 46 s on 16 vCPUs (AMD EPYC)."]}}